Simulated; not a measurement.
{"formula": "K2CdZrSe4", "space_group": "P2/m", "property": "effective masses", "method": {"name": "r²SCAN+rVV10 without spin–orbit coupling or phonons, as the bare bands' conductivity masses, averaged over each edge's carriers at 300 K", "program": "The DFT code and BoltzTraP2 26.3.1", "known_error": "In our tests against HSE06 with spin–orbit coupling, r²SCAN's mean masses were 8% off for the electrons of 12 semiconductors and 13% off for the holes of nine, which were mostly too light."}, "notes": ["A carrier's mass is the harmonic mean over directions.", "The distance to the next band is the least at one k-point, among the states within 0.1 eV of the edge.", "Coordinates of k are in the reciprocal axes of the conventional cell."], "caution": "The crystal's structure or ground state is in some doubt; see the notes after the results.", "values": {"electron_mass_mₑ": 0.61, "electron_masses_by_direction_mₑ": {"along b": 0.25, "along [101]": 1.1, "at 6° from [10−1]": 17}, "electron_density_of_states_mass_mₑ": 1.3, "effective_density_of_conduction_states_at_300_K_per_cm3": 3.7e+19, "conduction_bottom_at": "Γ", "distance_to_the_next_conduction_band_eV": 0.74, "hole_mass_mₑ": 0.57, "hole_masses_by_direction_mₑ": {"along b": 0.25, "at 4° from a": 0.98, "at 4° from the normal to the ab plane": 4.8}, "hole_density_of_states_mass_mₑ": 0.94, "effective_density_of_valence_states_at_300_K_per_cm3": 2.3e+19, "valence_top_at": "zone-boundary point k = (0.5, 0, 0)", "distance_to_the_next_valence_band_eV": 0.74}, "structure": {"cell": {"a": 7.153, "b": 4.006, "c": 7.858, "beta": 108.21}, "sites": [["K", "1a", 0, 0, 0], ["K", "1e", 0.5, 0.5, 0], ["Cd", "1f", 0, 0.5, 0.5], ["Zr", "1g", 0.5, 0, 0.5], ["Se", "2m", 0.244, 0, 0.6941], ["Se", "2n", 0.2845, 0.5, 0.2944]], "relaxed_in": "r²SCAN+rVV10", "starting_structure": "a calculated one from the Alexandria database"}, "ground_state": {"method": "r²SCAN+rVV10", "program": "dft", "energy_above_hull_meV_per_atom": 18, "magnetic_order": "none"}, "notes_on_the_results": {"notes": ["The remaining notes are on the crystal's structure and ground state.", "At its size, the gap in r²SCAN+rVV10 is typically 20 to 40% too narrow, by our tests, and can be under half the real one."]}, "run_times": {"this_property": ["r²SCAN+rVV10 single point with band energies, 5 runs (8 atoms, 120 k-points): from 9 s (bands at 229 k-points) to 30 s (bands at 320 k-points) on 16 vCPUs, summing to 88 s.", "BoltzTraP2, band interpolation and Boltzmann transport (8 atoms, 2 bands, 524 irreducible k-points): 5 s on 4 vCPUs (AMD EPYC).", "Together these used 24 vCPU-minutes."]}}